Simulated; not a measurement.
{"material": "amorphous HfAl₂O₅", "defect": "In in place of Al", "method": "These results are calculated by density functional theory, in the hybrid HSE06 unless a key names another functional. The film is modelled by 6 periodic cells, with no surface, which were chosen from 8 for a low energy and a wide gap. First the learned potential PET-MAD-S 1.6 quenched them from the melt at about 70 K/ps, with springs to keep hot anions from pairing. r²SCAN then aged each by keeping whichever of over 100 local disturbances lowered it, and r²SCAN+rVV10 relaxed it to zero stress. Plain r²SCAN then relaxed its atoms once more. Each site is a random Al atom of a cell. The film only relaxes about the defect, and isn't melted or annealed with it, so an impurity that was there during growth may be bonded otherwise. Our plane-wave PAW DFT code relaxed each charge at fixed volume and spin, first in r²SCAN (500 eV) from distorted starts and from the neighbouring charges' structures, and then in HSE06 (450 eV) from the best of those, at the k-point (¼, ¼, ¼), with Γ too for the band edges. Spin–orbit coupling and zero-point motion are left out. Charged cells have Kumagai and Oba's correction, and vertical levels that of Gake et al., both in our own code, with the film's dielectric constants from perturbation theory in r²SCAN, at Γ in one to three of its cells.", "known_error": "In our tests, mostly on vacancies, H and main-group guests in oxides and nitrides, a site's thermodynamic level in HSE06 moved by 0.05 eV in VASP at the same structures (root mean square), by 0.2 in a cell four times as large, and by 0.2 with 60% more starts, which moved a mean of six sites by 0.1. Most hardly moved, and a few by 1 eV or more. Those starts moved HSE06's vertical levels by 0.4 eV, and formation energies in both HSE06 and r²SCAN by 0.2, apart from two sites in Si₃N₄. Where we compared them, HSE06's gaps of such cells lay from about 1.5 eV under measured ones (SiO₂ and AlN) to about 1 over (Nb₂O₅), so whether a level near an edge is in a real film's gap isn't settled.", "check_against_measurements": "In HSE06, eleven vertical levels in amorphous oxides were 0.9 eV from measured absorption, photoemission and detrapping energies (root mean square), which misses our bar of 0.6, though an absorption also has the attraction that these leave out. The error in a change was 1.2 eV, against 2.1 for predicting none. HSE06's thermodynamic levels in two silicate glasses failed against redox potentials in melts: under 80% of pairs were in order, and changes were worse than predicting none. A melt compensates each charge and these cells don't, and the errors follow the defect's charge, by about 1 eV for each unit.", "definitions": "A level is the Fermi level at which two relaxed charges are equal in energy, whatever barrier lies between them. A vertical level keeps the atoms of its first charge, and has no attraction between electron and hole. Each method's edges are its own highest filled and lowest empty levels of the same cell with nothing added. They can be tail states, and they and the film's own traps can lie on the miscoordinated atoms that a fast quench leaves. U is the level at which a charge gains an electron less that at which it loses one. It is given only at sites where every carrier is on or beside the defect, and the spin on the In changes in both steps with no bond between anions made or broken, so its mean needn't be the difference of the mean levels. A carrier counts as spread if under about half of it lies in a sphere of 15 atoms' volume. So small a cell can't hold a shallow, hydrogen-like state. A state with no unpaired electron is spin-restricted. Each method has its own state of each charge, which is the lowest that it found, except that one with a spread carrier has to be 0.7 eV lower to count, and one with a carrier trapped elsewhere 0.5 eV. Charges that weren't tried can be lower, as the film itself can trap further carriers. A bond is any contact within 0.45 Å of the covalent radii's sum that no third atom bridges at over 80°. Formation energies have the Fermi level at the method's own valence edge, and exchange atoms with tetragonal In and fcc Al. They leave out what the glass itself gained, where undoing the defect shows a gain. If the In held all the change, its formal valence would be the charge plus 3. An atom's spin or share is that in its Voronoi cell.", "charges_tried": ["+1", "0", "−1", "−2"], "site": "4 of 6", "place_angstrom": [4.28, 7.53, 0.59], "bonds_of_the_Al_that_was_there_in_r2scan": "O at 1.79, O at 1.79, O at 1.80, O at 1.82, O at 1.89 Å", "the_host_cells_atoms_by_number_of_bonds_in_r2scan": {"Al": {"4": 11, "5": 14, "6": 3}, "Hf": {"5": 1, "6": 5, "7": 7, "8": 1}, "O": {"3": 56, "4": 14}}, "structure_before_relaxing_made_from_the_r2scan_host": {"lattice_angstrom": [[10.934, -0.14, -0.253], [-0.141, 10.723, 0.307], [-0.256, 0.307, 10.741]], "positions_angstrom": {"Al1": [0.9, 2.64, 5.91], "Al2": [6.84, 1.38, 4.79], "Al3": [3.0, 7.56, 7.32], "Al4": [10.13, 5.94, 3.9], "Al5": [8.46, 6.09, 8.1], "Al6": [3.9, 10.09, 0.85], "Al7": [1.89, 6.0, 2.63], "Al8": [7.35, 5.9, 5.12], "Al9": [3.39, 3.3, 1.44], "Al10": [8.33, 7.01, 1.86], "Al11": [2.04, 9.38, 3.43], "Al12": [5.08, 3.22, 9.23], "Al13": [4.95, 5.26, 10.71], "Al14": [5.94, 6.22, 2.27], "Al15": [8.97, 0.22, 1.01], "Al16": [9.82, 8.04, 5.86], "Al17": [10.55, 1.04, 7.69], "Al18": [1.89, 9.73, 9.58], "Al19": [10.2, 8.96, 8.16], "Al20": [4.8, 0.83, 2.6], "Al21": [3.01, 4.69, 5.43], "Al22": [5.06, 3.91, 3.64], "Al23": [5.84, 6.25, 7.98], "Al24": [6.7, 0.94, -0.03], "Al25": [0.56, 5.75, 6.93], "Al26": [4.24, 2.04, 6.36], "Al27": [8.37, 3.32, 3.87], "Hf28": [4.0, 7.22, 4.4], "Hf29": [5.2, 9.39, 6.72], "Hf30": [0.33, 3.38, 2.32], "Hf31": [2.12, 2.41, 9.11], "Hf32": [7.44, 0.82, 7.65], "Hf33": [1.56, 6.05, 10.22], "Hf34": [10.25, 0.5, 3.95], "Hf35": [8.27, 3.82, 0.59], "Hf36": [10.69, 8.16, 0.79], "Hf37": [6.69, 8.68, 10.14], "Hf38": [0.94, 0.61, 0.81], "Hf39": [10.09, 3.58, 8.93], "Hf40": [7.44, 9.19, 4.22], "Hf41": [1.86, 10.45, 6.56], "O42": [3.47, 10.21, 2.67], "O43": [1.66, 6.58, 8.1], "O44": [9.22, 10.41, 8.23], "O45": [0.13, 1.85, 9.86], "O46": [1.21, 11.11, 8.51], "O47": [4.93, 4.64, 1.82], "O48": [6.63, 3.05, 3.89], "O49": [6.11, 0.31, 3.58], "O50": [8.25, 7.4, 5.01], "O51": [1.39, 4.44, 6.02], "O52": [7.1, 5.65, 6.84], "O53": [1.16, 10.37, 4.58], "O54": [1.91, 2.19, 1.54], "O55": [6.97, 10.4, 6.09], "O56": [7.01, 7.81, 2.64], "O57": [2.44, 1.8, 5.98], "O58": [3.19, 5.27, 3.77], "O59": [5.22, 0.73, 0.87], "O60": [6.11, 3.84, 10.69], "O61": [9.22, 3.45, 2.39], "O62": [10.06, 10.07, 0.39], "O63": [6.19, 1.78, 9.06], "O64": [8.75, 7.68, 0.3], "O65": [9.27, 7.61, 7.56], "O66": [0.29, 8.8, 9.83], "O67": [1.02, 6.71, 1.07], "O68": [3.43, 6.35, 10.47], "O69": [-0.01, 1.0, 6.14], "O70": [8.74, 4.92, 4.53], "O71": [2.76, 9.15, 8.17], "O72": [6.19, 1.91, 6.39], "O73": [0.29, 9.06, 6.97], "O74": [4.41, 7.23, 2.35], "O75": [7.53, 10.19, 0.2], "O76": [0.53, 2.8, 7.7], "O77": [6.3, 9.81, 8.47], "O78": [2.5, 0.6, 10.35], "O79": [4.18, 0.24, 6.24], "O80": [8.42, 4.79, 9.39], "O81": [3.49, 6.19, 6.14], "O82": [5.21, 9.02, 0.2], "O83": [3.61, 3.36, 10.44], "O84": [7.11, 7.07, 8.9], "O85": [5.04, 4.98, 8.83], "O86": [10.49, 1.15, 1.88], "O87": [10.36, 3.62, 0.23], "O88": [-0.1, 6.77, 5.61], "O89": [3.15, 8.67, 5.77], "O90": [0.32, 2.59, 4.22], "O91": [8.98, 2.14, 7.96], "O92": [8.61, 1.71, 4.59], "O93": [10.08, 5.15, 7.61], "O94": [7.62, 5.42, 1.79], "O95": [0.99, 9.52, 2.05], "O96": [8.11, 1.76, 0.65], "O97": [5.64, 8.34, 5.02], "O98": [4.2, 2.47, 2.83], "O99": [4.32, 3.54, 5.32], "O100": [2.15, 4.62, 1.44], "O101": [9.31, 9.54, 5.07], "O102": [4.77, 7.62, 7.74], "O103": [9.88, 7.18, 2.62], "O104": [5.92, 6.62, 0.36], "O105": [5.86, 5.68, 4.08], "O106": [2.15, 7.62, 3.52], "O107": [1.23, 4.25, 9.55], "O108": [3.85, 2.57, 8.04], "O109": [8.52, 10.3, 2.91], "O110": [0.46, 5.19, 3.32], "O111": [2.63, 8.92, 11.02], "In112": [4.28, 7.53, 0.59]}}, "gap_in_hse06_ev": 5.54, "gap_in_r2scan_ev": 4.41, "levels": [{"charges": "+1/0", "above_valence_edge_in_hse06_ev": 0.92, "below_conduction_edge_in_hse06_ev": 4.62, "above_valence_edge_in_r2scan_ev": 0.21, "notes_on_hse06": ["Here a carrier lies mainly on the film's atoms beyond the defect's first neighbours at charge +1, in a trap that the film has anyway or that the defect made."]}, {"charges": "0/−1", "above_valence_edge_in_hse06_ev": 4.51, "below_conduction_edge_in_hse06_ev": 1.02, "above_valence_edge_in_r2scan_ev": 3.8}, {"charges": "−1/−2", "above_valence_edge_in_hse06_ev": 4.05, "below_conduction_edge_in_hse06_ev": 1.49, "above_valence_edge_in_r2scan_ev": 3.23}, {"charges": "0/−2", "above_valence_edge_in_hse06_ev": 4.28, "below_conduction_edge_in_hse06_ev": 1.25, "above_valence_edge_in_r2scan_ev": 3.51}], "vertical_levels": [{"from_charge": "−1", "to_charge": "0", "above_valence_edge_in_hse06_ev": 2.82, "below_conduction_edge_in_hse06_ev": 2.71}, {"from_charge": "−1", "to_charge": "−2", "above_valence_edge_in_hse06_ev": 5.48, "below_conduction_edge_in_hse06_ev": 0.05}, {"from_charge": "−2", "to_charge": "−1", "above_valence_edge_in_hse06_ev": 2.6, "below_conduction_edge_in_hse06_ev": 2.94}], "u_by_charge_in_hse06_ev": {"−1": -0.47}, "states_in_hse06": [{"charge": "+1", "unpaired_electrons": 1, "carriers": "some trapped elsewhere in the film", "lowest_of_the_charges_tried_at_fermi_levels": "below 0.92 eV", "formation_energy_in_r2scan_ev": 4.57, "correction_included_in_hse06_ev": 0.25, "bonds_of_the_added_In": "O at 2.01, O at 2.02, O at 2.11, O at 2.12, O at 2.43 Å", "atoms_with_most_spin": [{"atom": "O45", "spin": 0.76, "from_the_added_atom_angstrom": 5.6, "bonds": "Hf at 2.19, Hf at 2.25, Hf at 2.26 Å"}, {"atom": "O107", "spin": 0.13, "from_the_added_atom_angstrom": 5.3, "bonds": "Hf at 2.00, Hf at 2.06, Hf at 2.23 Å"}], "other_minima": [{"uncorrected_energy_over_this_in_hse06_ev": 0.81, "unpaired_electrons": 1, "carriers": "on or beside the defect"}], "unpaired_electrons_tried_in_either_method": [1], "starts": {"HSE06": 3, "r²SCAN": 13}, "largest_force_ev_per_angstrom": 0.015, "relaxed_positions_of_atoms_that_moved_over_0.15_angstrom": {"Al6": [4.67, 10.96, -0.25], "Al9": [3.5, 3.41, 1.47], "Al12": [5.09, 3.37, 9.39], "Al13": [4.61, 5.56, 10.71], "Al15": [9.33, 0.28, 0.76], "Al16": [9.78, 8.01, 5.69], "Al17": [10.3, 0.9, 7.47], "Al18": [1.4, 9.52, 9.44], "Al19": [9.96, 8.79, 8.08], "Al24": [7.04, 1.33, 0.03], "Al26": [4.33, 2.09, 6.48], "Hf31": [2.07, 2.36, 8.68], "Hf32": [7.33, 0.68, 7.72], "Hf33": [1.33, 5.89, 10.28], "Hf34": [10.32, 0.46, 3.76], "Hf35": [8.35, 3.98, 0.55], "Hf36": [10.82, 8.23, 0.83], "Hf38": [1.54, 0.44, 0.95], "Hf40": [7.43, 9.28, 4.06], "O42": [3.17, 10.45, 2.67], "O44": [9.05, 10.26, 8.09], "O45": [0.4, 2.06, 10.17], "O46": [0.88, 11.03, 8.64], "O47": [4.96, 4.81, 1.79], "O50": [8.23, 7.4, 4.81], "O53": [1.29, 10.45, 4.75], "O54": [2.1, 2.24, 1.6], "O56": [7.01, 7.95, 2.52], "O57": [2.32, 1.85, 6.55], "O59": [5.56, 0.8, 0.93], "O60": [6.36, 3.43, 10.76], "O62": [10.52, 10.19, 0.15], "O63": [5.79, 1.53, 9.21], "O64": [8.81, 7.9, 0.36], "O65": [9.14, 7.5, 7.31], "O66": [0.01, 8.4, 9.7], "O67": [1.19, 6.82, 1.17], "O68": [3.15, 6.59, 10.38], "O71": [2.57, 9.06, 8.27], "O74": [4.46, 7.37, 2.53], "O75": [7.67, 10.39, -0.01], "O76": [0.2, 2.69, 7.67], "O78": [2.91, 1.1, 10.07], "O82": [5.02, 9.27, -0.22], "O83": [3.77, 3.83, 10.54], "O85": [5.28, 5.13, 9.07], "O86": [10.76, 1.14, 1.77], "O87": [10.55, 4.09, 0.16], "O91": [8.88, 1.96, 8.1], "O95": [0.64, 9.59, 2.51], "O96": [8.74, 1.9, 0.2], "O98": [4.36, 2.53, 2.76], "O101": [9.33, 9.51, 4.86], "O104": [5.81, 6.82, 0.36], "O107": [1.25, 4.1, 9.4], "O108": [3.97, 2.89, 8.06], "O109": [8.6, 10.41, 2.67], "O111": [1.8, 9.53, 11.13], "In112": [3.76, 8.04, 0.77]}}, {"charge": "0", "unpaired_electrons": 0, "lowest_of_the_charges_tried_at_fermi_levels": "above 0.92 eV and below 4.28 eV", "formation_energy_in_r2scan_ev": 4.77, "bonds_of_the_added_In": "O at 2.00, O at 2.03, O at 2.11, O at 2.15, O at 2.50 Å", "unpaired_electrons_tried_in_either_method": [0], "starts": {"HSE06": 2, "r²SCAN": 13}, "largest_force_ev_per_angstrom": 0.018, "relaxed_positions_of_atoms_that_moved_over_0.15_angstrom": {"Al6": [4.65, 10.95, -0.26], "Al12": [5.07, 3.38, 9.39], "Al13": [4.58, 5.57, 10.72], "Al15": [9.28, 0.26, 0.75], "Al16": [9.78, 8.0, 5.71], "Al17": [10.32, 0.89, 7.51], "Al18": [1.41, 9.48, 9.41], "Al19": [9.97, 8.77, 8.09], "Al24": [7.02, 1.33, 0.02], "Al26": [4.32, 2.09, 6.49], "Hf31": [2.03, 2.42, 8.71], "Hf32": [7.34, 0.68, 7.73], "Hf33": [1.3, 5.96, 10.23], "Hf34": [10.35, 0.44, 3.74], "Hf35": [8.35, 3.97, 0.54], "Hf38": [1.4, 0.52, 0.77], "Hf40": [7.44, 9.27, 4.07], "O42": [3.3, 10.34, 2.7], "O44": [9.05, 10.25, 8.11], "O45": [0.39, 2.07, 10.08], "O46": [0.88, 10.98, 8.62], "O47": [4.95, 4.79, 1.8], "O50": [8.23, 7.39, 4.83], "O53": [1.3, 10.45, 4.75], "O54": [2.09, 2.2, 1.64], "O56": [7.01, 7.93, 2.53], "O57": [2.32, 1.85, 6.56], "O59": [5.55, 0.8, 0.93], "O60": [6.34, 3.44, 10.75], "O62": [10.4, 10.1, 0.16], "O63": [5.77, 1.53, 9.2], "O64": [8.78, 7.86, 0.36], "O65": [9.13, 7.49, 7.32], "O66": [0.02, 8.34, 9.7], "O67": [1.22, 6.85, 1.19], "O68": [3.13, 6.62, 10.39], "O71": [2.61, 9.07, 8.26], "O74": [4.45, 7.34, 2.54], "O75": [7.63, 10.37, 0.0], "O76": [0.2, 2.7, 7.64], "O78": [2.91, 1.13, 10.05], "O82": [4.99, 9.26, -0.22], "O83": [3.75, 3.82, 10.54], "O85": [5.25, 5.14, 9.08], "O86": [10.71, 1.15, 1.73], "O87": [10.56, 4.11, 0.16], "O91": [8.88, 1.96, 8.1], "O95": [0.63, 9.64, 2.49], "O96": [8.7, 1.89, 0.21], "O98": [4.37, 2.5, 2.76], "O101": [9.34, 9.5, 4.86], "O104": [5.81, 6.81, 0.37], "O107": [1.29, 4.25, 9.28], "O108": [3.97, 2.91, 8.06], "O109": [8.59, 10.39, 2.68], "O111": [1.76, 9.57, 11.11], "In112": [3.71, 8.09, 0.83]}}, {"charge": "−1", "unpaired_electrons": 1, "carriers": "on or beside the defect", "formation_energy_in_r2scan_ev": 8.57, "correction_included_in_hse06_ev": 0.01, "bonds_of_the_added_In": "O at 2.09, O at 2.10, O at 2.18, O at 2.31, O at 2.32 Å", "atoms_with_most_spin": [{"atom": "In112", "spin": 0.36}, {"atom": "O68", "spin": 0.1, "from_the_added_atom_angstrom": 2.2, "bonds": "Al at 1.83, Hf at 1.99, In at 2.18 Å"}], "other_minima": [{"uncorrected_energy_over_this_in_hse06_ev": 0.34, "unpaired_electrons": 1}], "unpaired_electrons_tried_in_either_method": [1], "starts": {"HSE06": 2, "r²SCAN": 23}, "largest_force_ev_per_angstrom": 0.042, "relaxed_positions_of_atoms_that_moved_over_0.15_angstrom": {"Al3": [3.08, 7.19, 7.86], "Al6": [3.9, 10.47, 0.59], "Al12": [5.31, 3.34, 9.17], "Al13": [5.07, 5.24, 10.87], "Al14": [6.01, 6.33, 2.37], "Al15": [9.13, 0.2, 0.94], "Al18": [1.66, 9.45, 9.24], "Al19": [10.05, 8.89, 8.09], "Al23": [5.97, 6.36, 8.02], "Hf31": [2.05, 2.3, 8.68], "Hf33": [1.89, 5.69, 10.3], "Hf38": [1.18, 0.51, 0.7], "O42": [3.37, 10.42, 2.46], "O43": [1.48, 6.39, 8.2], "O47": [5.09, 4.79, 1.98], "O53": [1.13, 10.51, 4.53], "O57": [2.37, 1.92, 6.41], "O59": [5.35, 0.88, 0.87], "O62": [10.2, 10.04, 0.31], "O65": [9.22, 7.55, 7.42], "O66": [0.14, 8.66, 9.69], "O67": [1.12, 6.65, 0.9], "O68": [3.35, 6.86, 9.64], "O71": [2.7, 8.96, 7.91], "O74": [4.67, 7.48, 2.68], "O76": [0.27, 2.76, 7.59], "O78": [2.78, 1.37, 10.31], "O79": [4.11, 0.32, 6.37], "O81": [3.3, 6.29, 6.26], "O82": [5.03, 9.18, 0.08], "O83": [3.56, 4.24, 10.62], "O85": [5.29, 5.08, 8.92], "O86": [10.6, 1.09, 1.79], "O89": [3.15, 9.11, 5.17], "O95": [0.91, 9.51, 2.2], "O96": [8.3, 1.76, 0.52], "O100": [2.1, 4.54, 1.6], "O102": [4.86, 7.62, 7.6], "O107": [1.25, 4.04, 9.41], "O108": [3.99, 2.79, 8.13], "O111": [2.22, 9.7, 10.86], "In112": [3.81, 7.63, 0.79]}}, {"charge": "−2", "unpaired_electrons": 0, "carriers": "on or beside the defect", "lowest_of_the_charges_tried_at_fermi_levels": "above 4.28 eV", "formation_energy_in_r2scan_ev": 11.8, "correction_included_in_hse06_ev": 0.29, "bonds_of_the_added_In": "O at 2.13, O at 2.14, O at 2.35, O at 2.39, Al at 2.88 Å", "unpaired_electrons_tried_in_either_method": [0, 2], "starts": {"HSE06": 1, "r²SCAN": 35}, "largest_force_ev_per_angstrom": 0.026, "relaxed_positions_of_atoms_that_moved_over_0.15_angstrom": {"Al3": [3.07, 7.16, 7.83], "Al6": [3.87, 10.42, 0.61], "Al9": [3.32, 3.16, 1.38], "Al12": [5.14, 3.33, 9.32], "Al13": [5.12, 5.24, 10.89], "Al14": [6.03, 6.35, 2.4], "Al15": [9.11, 0.19, 0.94], "Al18": [1.64, 9.47, 9.23], "Al19": [10.03, 8.92, 8.06], "Al23": [5.96, 6.34, 8.03], "Hf28": [3.95, 7.34, 4.5], "Hf31": [2.04, 2.3, 8.67], "Hf33": [1.87, 5.77, 10.26], "Hf37": [6.55, 8.69, 10.24], "Hf38": [1.16, 0.46, 0.67], "O42": [3.34, 10.4, 2.47], "O43": [1.42, 6.46, 8.18], "O47": [5.12, 4.82, 1.98], "O53": [1.1, 10.51, 4.53], "O56": [7.17, 7.87, 2.62], "O57": [2.35, 1.91, 6.38], "O60": [6.19, 3.72, 10.86], "O62": [10.17, 10.03, 0.29], "O65": [9.22, 7.55, 7.42], "O66": [0.12, 8.69, 9.66], "O67": [0.87, 6.52, 0.76], "O68": [3.46, 6.65, 9.49], "O71": [2.71, 8.95, 7.93], "O74": [4.74, 7.53, 2.74], "O76": [0.25, 2.78, 7.59], "O78": [2.8, 1.38, 10.3], "O79": [4.1, 0.33, 6.37], "O81": [3.25, 6.26, 6.23], "O82": [4.93, 9.1, 0.08], "O83": [3.73, 4.04, 10.57], "O85": [5.4, 5.03, 8.97], "O86": [10.6, 1.06, 1.79], "O89": [3.11, 9.11, 5.17], "O91": [8.87, 2.1, 8.06], "O93": [9.97, 5.05, 7.54], "O95": [0.87, 9.46, 2.21], "O96": [8.31, 1.75, 0.53], "O100": [2.13, 4.48, 1.51], "O102": [4.87, 7.59, 7.52], "O105": [5.96, 5.68, 4.21], "O107": [1.27, 4.06, 9.42], "O108": [3.95, 2.82, 8.1], "O111": [2.1, 9.78, 10.87], "In112": [3.76, 7.49, 0.86]}}]}